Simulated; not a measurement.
{"formula": "Mn6Ni16As7", "space_group": "Fm-3m", "property": "Bader charges", "method": {"name": "r²SCAN, with Bader's analysis of the density", "program": "our DFT code", "known_error": "In our tests on over 100 crystals, our DFT code's and VASP's mean charges of an element differed by 0.01 e in the median, and by about 0.3 e at most, in perchlorates, where our DFT code's match a calculation with all the electrons."}, "notes": ["Sites are numbered by element in the order of the structure's list, and are given only where an element's atoms differ by 0.05 e or more.", "A Bader charge is not an oxidation state: in a salt it's usually smaller, and in an alloy it also counts how the atoms share the space.", "Our own script averages the atoms' charges, and gives any maximum of the density on a bond between two like atoms of a non-metal or metalloid to those atoms.", "Electrons between the atoms, as in an electride, count as an atom's unless the density has a maximum there.", "The remaining notes are on the crystal's structure and ground state.", "r²SCAN can give a metal moments that are too large, or that the real one lacks, and can choose the wrong order."], "caution": "The crystal's structure or ground state is in some doubt; see the notes after the results.", "values": {"mean_charges_e": {"Mn": 0.76, "Ni": -0.13, "As": -0.36}, "charges_of_unlike_sites_e": {"Ni1": -0.01, "Ni2": -0.24, "As1": -0.29, "As2": -0.37}, "mean_basin_volumes_Å3": {"Mn": 12.2, "Ni": 11.4, "As": 14.6}}, "structure": {"cell": {"a": 11.264}, "sites": [["Mn", "24e", 0.3138, 0, 0], ["Ni", "32f", 0.1178, 0.1178, 0.1178], ["Ni", "32f", 0.3343, 0.3343, 0.3343], ["As", "4a", 0, 0, 0], ["As", "24d", 0, 0.25, 0.25]], "relaxed_in": "r²SCAN", "starting_structure": "a measured one from the Crystallography Open Database"}, "ground_state": {"method": "r²SCAN", "program": "our DFT code", "energy_above_hull_meV_per_atom": 4, "magnetic_order": "ferromagnetic", "kind_of_order_is_decided_in_this_method": false}, "notes_on_the_results": {"notes": ["The remaining notes are on the crystal's structure and ground state.", "The magnetic order is undecided, since the lowest states are too close to rank with confidence."]}, "run_times": {"this_property": ["Our DFT code, r²SCAN single point with Bader charges (29 atoms, 8×8×8 k-mesh, spin-polarised): 1.9 min on 16 vCPUs (AMD EPYC)."]}}